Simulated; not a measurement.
{"fragment": "CH3CH2CH3", "formula": "C3H8", "face": "Ru(10-11)", "about": "Part of a network of reactions for the thermal atomic layer deposition of Ru on itself. The slab was cut from the crystal at rev-vdW-DF2's lattice (a = 2.711, c = 4.276 Å), and is 6.5 Å thick, with its lowest 50% of atoms held. In rev-vdW-DF2 its surface energy is 10% above that of the lowest face that was tried, (0001). In rev-vdW-DF2's tests of this slab with Cl, CO and an adatom, a finer k-mesh than the energies' moved an energy of adsorption by up to 0.02 eV (1.0%), a wider cell (where the site was the same) by 0.008 eV (0.4%), and more held layers by 0.09 eV (4.8%), where the percentages are of those energies' mean size.", "method": "Plane-wave PAW DFT. rev-vdW-DF2 made the structures and vibrations, from starts that learned potentials proposed, and r²SCAN+rVV10, optB88-vdW and RPBE are single points on those structures. optB88-vdW is close kin to rev-vdW-DF2, so their agreement shows little, and RPBE has no dispersion, so it binds large fragments too weakly. A star marks what is adsorbed. Each fragment is alone in its cell on a clean face, where a film that grows is crowded and rough. Energies are electronic, with no zero-point energy unless they say so. The slab is Ru56, with its lowest 28 atoms held, in a cell of 0.93 nm² by 25 Å, with a dipole correction. Its k-mesh is 2×2 shifted for structures and 3×3 for energies, which are extrapolated from a Gaussian smearing of 0.2 eV. Each energy had a search for lower electronic states. rev-vdW-DF2's also tested for a magnet, and the other methods have spin only where it found one. Free molecules and solids were relaxed in rev-vdW-DF2 too, in cells and meshes of their own, and each method has one cutoff for them and the slab. Atoms count as bonded within 1.22 times the sum of their covalent radii plus 0.1 Å, and hollows of different stacking aren't told apart. Wavenumbers are with the slab held still, so by the reduced mass the stretch of a bond to one of its atoms is too low, by up to about half where that atom is much the lighter.", "search": "The learned potential PET-MAD relaxed 112 starts, which were made by docking it at random sites. It then tried 64 changes to the lowest. Another learned potential relaxed 144 more starts. DFT relaxed 5 of the proposed structures.", "known_errors": ["Against 9 binding energies of H, O and small molecules on Ru, Rh and Ir, derived from measurements, the mean absolute error was 0.33 eV (29% of the mean size) in rev-vdW-DF2, 0.49 (43%) in r²SCAN+rVV10, 0.33 (29%) in optB88-vdW and 0.29 (25%) in RPBE. In rev-vdW-DF2, all of them were too strong. RPBE's error is mostly that of NH₃ and two alkanes, which it binds too weakly or not at all. In rev-vdW-DF2, 7 differences between them of over 0.2 eV (0.61 on average) were 25% off, and 100% had the right sign. So rev-vdW-DF2 missed our pass mark (0.2 eV and 25%, with differences under 50% off and 85% right in sign). Trends between faces are barely tested. No measured case had a halogen, a precursor or a large ligand, or was on Mo or a compound.", "A random 75 early fragments were searched again, about three times as hard and from another seed. In rev-vdW-DF2 that found a state over 0.1 eV lower (3% of a mean formation energy) in 6 of them, by at most 0.8 eV. The larger ones among them had had about 50 to 65 starts on PET-MAD, where later ones have 112."], "adsorption_energy_eV": {"reaction": "CH3CH2CH3(g) → CH3CH2CH3*", "rev-vdW-DF2": -0.47, "r²SCAN+rVV10": -0.61, "optB88-vdW": -0.53, "RPBE": 0.25, "range": "0.86 eV, 185% of their mean size (0.14 eV without RPBE)", "signs": "differ, but only by RPBE's"}, "formation_energy_eV": {"reaction": "3 CH4(g) → CH3CH2CH3* + 2 H2(g)", "rev-vdW-DF2": 0.86, "r²SCAN+rVV10": 0.9, "optB88-vdW": 0.81, "RPBE": 1.85, "range": "1.04 eV, 94% of their mean size (0.09 eV without RPBE)", "signs": "agree"}, "desorption": {"about": "Whole, by detailed balance with an ideal gas, assuming that every collision sticks with no barrier, on 15 sites a nm². It may react sooner. The adsorbate's atoms vibrate harmonically on a rigid slab, with imaginary modes and those under 50 cm⁻¹ raised to that, which understates the entropy of what is loosely bound.", "°C": [200, 300, 400], "rev-vdW-DF2_zero_point_change_on_adsorbing_eV": -0.03, "free_energy_of_adsorption_at_10_Pa_eV": {"rev-vdW-DF2": [0.61, 0.83, 1.05], "r²SCAN+rVV10": [0.47, 0.69, 0.91], "optB88-vdW": [0.55, 0.77, 0.99]}, "log10_rate_constant_per_s": {"rev-vdW-DF2": [10.6, 11.3, 11.9], "r²SCAN+rVV10": [9.1, 10.1, 10.8], "optB88-vdW": [9.9, 10.8, 11.4], "range": [1.5, 1.2, 1.1]}, "unbound_at_this_structure_or_too_weakly_bound_for_a_rate_in": ["RPBE"]}, "in_rev-vdW-DF2": {"bonded": "no bond to the slab", "bonds_to_the_slab_Å": "none, and the nearest contact is 2.15 Å", "own_bonds_Å": {"C1–C5": 1.52, "C5–C8": 1.52}, "bader_charge_e": 0.0, "bader_charges_e": {"C1": 0.02, "C5": 0.06, "C8": 0.01}, "work_function_eV": {"clean": 5.2, "with_it": 4.58}, "largest_move_of_a_slab_atom_Å": 0.02, "wavenumbers_cm-1": "28 47 52 82 105 185 264 316 369 676 844 862 897 1034 1119 1136 1193 1300 1319 1360 1375 1397 1427 1436 1441 2613 2686 2906 2943 2958 2978 3009 3010", "poses_and_their_eV_above_it_on_the_structures_mesh": [["no bond to the slab", 0.0], ["H to 1 Ru", 0.02], ["no bond to the slab", 0.03]], "structure_Å": "C1 0.00 0.00 3.46; H2 -0.62 0.52 2.70; H3 -0.21 0.46 4.43; H4 -0.32 -1.05 3.49; C5 1.48 0.13 3.11; H6 2.10 -0.41 3.85; H7 1.68 -0.42 2.15; C8 1.95 1.57 2.99; H9 3.01 1.64 2.71; H10 1.34 2.12 2.22; H11 1.79 2.13 3.92"}, "run_times": ["a search for a fragment's poses with the learned potential PET-MAD (67 atoms): 402 s on 16 vCPUs (Intel Xeon).", "relaxations with a learned potential, and not DFT (67 atoms): 14 s on one shared H100.", "rev-vdW-DF2 relaxation of a slab, 6 runs (56 to 67 atoms): 27 to 1,159 s each on 16 vCPUs (AMD EPYC, Intel Xeon).", "rev-vdW-DF2 single point on a slab, with a search for lower electronic states, 3 runs (56 to 67 atoms): 19 to 533 s each on 16 vCPUs (AMD EPYC, Intel Xeon).", "r²SCAN+rVV10 single point on a slab, with a search for lower electronic states, 2 runs (56 to 67 atoms): 107 to 257 s each on 16 vCPUs (AMD EPYC, Intel Xeon).", "optB88-vdW single point on a slab, with a search for lower electronic states, 2 runs (56 to 67 atoms): 68 to 97 s each on 16 vCPUs (Intel Xeon).", "RPBE single point on a slab, with a search for lower electronic states, 2 runs (56 to 67 atoms): 29 to 34 s each on 16 vCPUs (AMD EPYC).", "rev-vdW-DF2 force constants of an adsorbate by finite differences in the DFT code, 2 runs (67 atoms): 456 to 792 s each on 16 vCPUs (AMD EPYC, Intel Xeon)."]}